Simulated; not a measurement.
{"formula": "Zr3N4", "space_group": "I-43d", "property": "relaxed structure and ground state", "method": {"name": "RPBE", "program": "dft", "in_general": "The crystal is relaxed with density functional theory in a plane-wave PAW code, using RPBE, a GGA functional, with spin. DFT starts from a learned potential's guess (PET-MAD or PET-OMat) where that lies near the starting structure, and from the starting structure too where the guess goes far. A few collinear magnetic orders are tried wherever a moment survives, and the relaxation keeps the starting symmetry unless such an order lowers it. All this is at 0 K, for perfectly ordered crystals, without zero-point energy, spin–orbit coupling, a Hubbard U or long-range dispersion forces."}, "structure": {"cell": {"a": 6.836}, "sites": [["Zr", "12a", 0.375, 0, 0.25], ["N", "16c", 0.0638, 0.0638, 0.0638]], "relaxed_in": "RPBE", "starting_structure": "a measured one from the Crystallography Open Database", "before_relaxation": {"space_group": "I-43d", "cell": {"a": 6.74}, "sites": [["Zr", "12a", 0.375, 0, 0.25], ["N", "16c", 0.063, 0.063, 0.063]]}}, "values": {"volume_Å3_per_atom": 11.41, "density_g_per_cm3": 6.86, "formation_energy_eV_per_atom": -1.292, "band_gap_eV": 0.72, "least_direct_gap_eV": 0.72, "magnetic_order": "none"}, "measured": ["Measured at an unlisted temperature: a = 6.740 Å (Zerr et al., Nature Materials, 2003; COD 1533301). That crystal was made under high pressure. The relaxed volume is 4.3% larger. In the measured cell, the relaxed fractional coordinates put every atom within 0.01 Å of its measured place."], "notes_on_the_results": {"notes": ["Relaxed Zr₃N₄: space group I-43d, 14 atoms in the primitive cell, 11.41 Å³ per atom, 6.86 g/cm³", "Neighbours: Zr has 8 N (4 at 2.23 and 4 at 2.52 Å) and 8 Zr at 3.20 Å. N has 6 Zr (3 at 2.23 and 3 at 2.52 Å).", "Formation energy: −1.292 eV per atom, from hcp Zr (space group P6_3/mmc) and N₂ molecules.", "Magnetism: no moments survive from a start with parallel spins.", "Band gap (RPBE): 0.72 eV, direct, at Γ."]}, "run_times": {"this_calculation": ["RPBE single point, 3 runs (14 atoms): from 6 s (4×4×4 k-mesh, spin-polarised) to 7 s (256 k-points) on 4 vCPUs (AMD EPYC), summing to 19 s.", "RPBE relaxation (14 atoms, 5×5×5 k-mesh, 6 steps): 8 s on 4 vCPUs (AMD EPYC).", "RPBE single point with band energies, 2 runs (14 atoms, 6×6×6 k-mesh): 6 s (bands at 2 k-points) and 9 s (bands at 47 k-points) on 4 vCPUs (AMD EPYC).", "Together these used 2.8 vCPU-minutes."]}}